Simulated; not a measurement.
{"formula": "BaCaTiO4", "space_group": "P2_1/m", "property": "relaxed structure and formation energy", "method": {"name": "r²SCAN", "program": "dft", "known_error": "On oxides and halides in our tests, it missed measured formation enthalpies by 0.07 eV per atom and volumes by 1% on average. Its competing phases and elements may have used any of our builds. Put on one zero, their energies agreed within 0.13 meV per atom in nine of ten, but about one magnetic run in fifty ended in another state."}, "notes": ["A learned potential took the relaxation's first steps, and DFT finished it. No distortion of lower symmetry was looked for, except any that an order of spins or orbitals brings, so the crystal may be unstable against one.", "The hull is built from a list of measured and predicted phases of these elements, in the same method. Most of those were relaxed by a learned potential and then loosely by DFT, which in a few left the potential's cell as it was.", "In our tests the cohesive energies of 22 transition metals missed by 0.4 eV per atom on average, and a compound carries its elements' errors in proportion.", "A label such as O1 counts that element's sites, in the structure's order.", "The formation energy is relative to bcc Ba, fcc Ca, ω-Ti (lower in r²SCAN than its usual form) and O₂ molecules.", "Our list of phases has no other structure of this formula, so none was compared.", "In a wide-gap oxide of Ti, V, Nb, Ta, Mo or W, the gap in r²SCAN is typically 0 to 15% below the measured edge of absorption, by our tests."], "caution": "Some of these results are doubtful; see the notes after them.", "structure": {"cell": {"a": 5.854, "b": 5.942, "c": 7.116, "beta": 108.02}, "sites": [["Ba", "2e", 0.2229, 0.25, 0.4374], ["Ca", "2e", 0.3132, 0.25, 0.9643], ["Ti", "2e", 0.7648, 0.25, 0.831], ["O", "2e", 0.9528, 0.25, 0.6696], ["O", "2e", 0.9672, 0.25, 0.0759], ["O", "4f", 0.4497, 0.5173, 0.2122]], "relaxed_in": "r²SCAN", "before_relaxation": {"source": "a calculated one from the Alexandria database", "space_group": "P2_1/m", "cell": {"a": 5.922, "b": 6.036, "c": 7.176, "beta": 107.78}, "sites": [["Ba", "2e", 0.2249, 0.25, 0.4375], ["Ca", "2e", 0.3141, 0.25, 0.9663], ["Ti", "2e", 0.7667, 0.25, 0.831], ["O", "2e", 0.9557, 0.25, 0.6705], ["O", "2e", 0.9679, 0.25, 0.0754], ["O", "4f", 0.4466, 0.518, 0.2119]]}}, "values": {"formation_energy_eV_per_atom": -3.256, "energy_above_hull_meV_per_atom": 98, "cohesive_energy_eV_per_atom": 6.14, "band_gap_eV": 4.75, "gap_is_direct": false, "least_direct_gap_eV": 4.81, "density_g_per_cm3": 4.08, "volume_Å3_per_atom": 16.82, "magnetic_order": "none", "dimensions_of_bonding": 3, "is_polar": false, "nearest_neighbours_Å": {"Ti–O": 1.78, "Ca–O": 2.32, "Ba–O": 2.54}, "neighbours": {"Ba": "8 O at 2.54 to 3.16 Å", "Ca": "6 O at 2.32 to 2.55 Å [distorted CaO₆ trigonal prism]", "Ti": "4 O (1 at 1.78, 1 at 1.82 and 2 at 1.83 Å) [TiO₄ tetrahedron, angles 98 to 114°]", "O1": "1 Ti at 1.82 Å, 1 Ca at 2.47 Å and 3 Ba (1 at 2.62 and 2 at 3.16 Å)", "O2": "1 Ti at 1.78 Å, 1 Ca at 2.39 Å and 1 Ba at 2.54 Å", "O3": "1 Ti at 1.83 Å, 2 Ca at 2.32 and 2.55 Å and 2 Ba at 2.86 and 2.97 Å"}, "shortest_distances_of_other_pairs_Å": {"Ca–Ti": 3.05, "Ba–Ti": 3.52, "Ba–Ca": 3.57, "Ca–Ca": 3.63}, "lowest_mixture_of_other_formulas": [{"formula": "BaTiO3", "space_group": "R3m", "share_of_atoms": 0.714, "formation_energy_eV_per_atom": -3.408, "structure_is_from": "the Materials Project"}, {"formula": "CaO", "space_group": "Fm-3m", "share_of_atoms": 0.286, "formation_energy_eV_per_atom": -3.219, "structure_is_from": "the Materials Project"}], "energy_above_that_mixture_meV_per_atom": 98}, "notes_on_the_results": {"notes": ["In a separate calculation of its elastic constants at 0 K, a strain lowered the structure's energy, so it came out mechanically unstable. These values are for it undistorted.", "Through its 8 O, Ba shares faces with 2 Ca, edges with 4 Ba and 3 Ti, and corners with 2 Ba, 6 Ca and 2 Ti. Through its 6 O, Ca shares faces with 2 Ba, edges with 2 Ca and 2 Ti, and corners with 6 Ba and 2 Ti. Through its 4 O, Ti shares edges with 3 Ba and 2 Ca, and corners with 2 Ba and 2 Ca.", "No moments survive from a start with parallel spins.", "The band gap is indirect, from the zone-boundary point k = (0.5, 0, 0) to Γ. The least direct gap lies at Γ. Here k is in the reciprocal axes of the conventional cell."]}, "run_times": {"relaxation_and_ground_state": ["The learned potential PET-MAD, first guess at the structure, which DFT may not use (14 atoms): 13 s on 4 vCPUs (Intel Xeon).", "r²SCAN single point, 2 runs (14 atoms): 15 s (40 k-points, spin-polarised) and 18 s (160 k-points) on 4 vCPUs (AMD EPYC).", "r²SCAN relaxation (14 atoms, 40 k-points, 5 steps): 9 s on 16 vCPUs (AMD EPYC).", "r²SCAN single point with band energies (14 atoms, 40 k-points, bands at 114 k-points): 7 s on 16 vCPUs (AMD EPYC).", "r²SCAN single point with band energies (14 atoms, 40 k-points, bands at 36 k-points): 11 s on 4 vCPUs (AMD EPYC).", "Together these used 8.1 vCPU-minutes."]}}